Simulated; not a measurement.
{"what": "The passage of one Ag atom through monolayer 1H-WS₂ with two neighbouring S vacancies in the upper face.", "series": ["Metals through monolayer 1H-WS₂ with two neighbouring S vacancies in the upper face (the metal changes)", "Ag through openings in monolayer 1H-WS₂ (the opening changes)"], "method": "Plane-wave PAW DFT in our DFT code, with a smooth cutoff about 420 eV, Gaussian smearing of 0.01 eV, a dipole correction and a search for lower electronic states at each minimum and top. Structures, and every value that names no other method, are from r²SCAN+rVV10 on Γ alone, at its own lattice constant. The values of HSE06+rVV10, rev-vdW-DF2, RPBE are single points at those structures, and not their own minima or saddles. HSE06's rVV10 has our DFT code's own fitted damping. RPBE has no dispersion. Each value under energies includes the change that r²SCAN+rVV10 gave on a Γ-centred 3×3 k-mesh. The periodic cell is neutral, with one guest, and the sheet free-standing, with no substrate, metal film or field. Energies are static, with no zero-point or thermal terms, and with collinear spin and no spin–orbit coupling.", "search": "The learned potential PET-MAD-S 1.6 proposed the structures: it dropped the atom on up to ten spots of each face (or of one, where they're alike) and put it at 16 random places in the sheet, all within 2.3 Å of the defect's middle, and relaxed 14 ways through, of which 2 had their minima relaxed in DFT. The minima and tops given here were then relaxed in r²SCAN+rVV10, with every atom free and the cell fixed, the tops by a climbing elastic band. The atom was also dropped into the widest channel in r²SCAN+rVV10 itself. The path is the lowest over all those hops, which may be joined through copies by symmetry. Hops that looked far lower than the highest weren't climbed. No path was tried on which the atom stays behind in place of one of the sheet's, so a lower route may exist.", "lab_check": "The barriers are unchecked, as we found no measured one for a metal's passage through a known opening. Against related measurements, mostly on supported sheets or bulk crystals, r²SCAN+rVV10 missed two of our marks. Taking a top under the free atom's energy plus 0.3 eV as passable, it gave 4 of 5 reported outcomes (3 of them inferred with DFT's help), but not the only one that was blocked, Au at bilayer silica. For K on graphene it gave a binding 46% (0.46 eV) stronger, and a height just over 7% lower, than those on graphite, against marks of 25% and 7%. It met our marks on 6 bond lengths in graphene's holes (1.2% off on average; 4 are EXAFS fits of N-doped carbon powders) and on adatoms' sites and magnetism (5 of 6 right, but not Co's site).", "known_errors": "The search can miss a lower path or minimum. A second one, with other random starts and twice the effort, moved 5 of 58 random cases' barriers by over 0.1 eV: one down by 0.4 eV (53%), and four up by 8 to 14%. Another learned potential led DFT to a barrier over 0.1 eV lower in 2 of 27 (by 4 to 5%), and to such a deeper minimum in 1 of 28 (by 7% of its binding). Cells about twice as large moved 10 barriers by 0.05 eV on average (1.5% of their mean, but 45% of the smallest), and their binding energies by up to 7%, though the cases that depend most on the k-mesh weren't among them. In 4 cases VASP, on the same structures, differed by up to 0.02 eV in the barrier (at most 8%) and up to 0.13 eV in the binding energy (29% of that one).", "definitions": "A minimum counts if the guest has pulled none of the sheet's atoms from its place and lies within 3.1 Å of the defect's axis, or else only where no other was found. A landing is the lowest such one that an atom dropped from that side relaxed into, which can lie within the sheet, or at which the proposed paths stopped at over 2.1 Å from the middle on that side, if the way from there has the same top. A barrier is the path's top over that landing, so it leaves out the energy to get away again afterwards. The binding energy is the free atom's and the empty sheet's, less that of the deepest minimum that counts, which needn't lie on the path. A height is over the sheet's middle plane, as that lies about the atom. The solid metal is fcc Ag.", "empty_sheet": {"cell": "W27S52", "unstrained_lattice_constant_A": 3.17, "faces_are_alike": false, "widest_straight_channel_radius_to_the_nuclei_A": 1.66, "cell_moment_muB": {"r²SCAN+rVV10": 0.0, "HSE06+rVV10": 0.0, "rev-vdW-DF2": 0.0, "RPBE": 0.0}, "highest_filled_and_lowest_empty_level_from_the_upper_vacuum_eV": {"r²SCAN+rVV10": [-5.89, -4.6], "HSE06+rVV10": [-6.15, -4.44]}, "about": "This is the lowest form that was found from starts near the plain cut. One whose atoms have hopped to other sites could be lower.", "largest_move_as_the_opening_relaxed_A": 0.27}, "free_atom_moment_muB": {"r²SCAN+rVV10": 1.0, "HSE06+rVV10": 1.0, "rev-vdW-DF2": 1.0, "RPBE": 1.0}, "energies": {"barrier_from_above_eV": {"r²SCAN+rVV10": 6.03, "HSE06+rVV10": 6.16, "rev-vdW-DF2": 5.95, "RPBE": 6.35}, "barrier_from_below_eV": {"r²SCAN+rVV10": 4.59, "HSE06+rVV10": 4.69, "rev-vdW-DF2": 4.58, "RPBE": 5.2}, "binding_energy_eV": {"r²SCAN+rVV10": 2.45, "HSE06+rVV10": 2.43, "rev-vdW-DF2": 2.12, "RPBE": 1.31}, "top_over_the_free_atom_eV": {"r²SCAN+rVV10": 3.58, "HSE06+rVV10": 3.74, "rev-vdW-DF2": 3.83, "RPBE": 5.04}, "deepest_minimum_over_the_solid_metal_eV": {"r²SCAN+rVV10": 0.72}, "top_over_the_solid_metal_eV": {"r²SCAN+rVV10": 6.75}, "deepest_minimum_over_an_adatom_on_the_perfect_sheet_eV": {"r²SCAN+rVV10": -1.74, "HSE06+rVV10": -1.86, "rev-vdW-DF2": -1.54, "RPBE": -1.28}, "top_over_an_adatom_on_the_perfect_sheet_eV": {"r²SCAN+rVV10": 4.29, "HSE06+rVV10": 4.3, "rev-vdW-DF2": 4.41, "RPBE": 5.07}}, "agreement": {"barrier_from_above": "The 4 functionals span 0.40 eV (7% of r²SCAN+rVV10's value), and agree on the sign.", "binding_energy": "The 4 functionals span 1.14 eV (47% of r²SCAN+rVV10's value), and agree on the sign.", "top_over_the_free_atom": "The 4 functionals span 1.46 eV (41% of r²SCAN+rVV10's value), and agree on the sign."}, "rates": {"about": "log₁₀ of the passages a second of an atom at the upper landing, by Arrhenius's law with an assumed, and not calculated, attempt frequency of 10¹³ per second. It leaves out getting away on the far side, and the atom's leaving by easier ways.", "at_100_C": {"r²SCAN+rVV10": -68.4, "HSE06+rVV10": -70.2, "rev-vdW-DF2": -67.4, "RPBE": -72.8, "spread_in_decades": 5.4}, "at_400_C": {"r²SCAN+rVV10": -32.1, "HSE06+rVV10": -33.1, "rev-vdW-DF2": -31.5, "RPBE": -34.5, "spread_in_decades": 3.0}}, "landing_from_above": {"height_A": 2.1, "nearest_neighbours_A": {"W": [2.78, 2.81, 2.82]}, "guest_hirshfeld_moment_muB": 0.05, "guest_bader_charge_e": 0.1, "largest_move_of_a_sheet_atom_A": 0.12, "cell_moment_muB": {"r²SCAN+rVV10": 1.0, "HSE06+rVV10": 1.0, "rev-vdW-DF2": 1.0, "RPBE": 1.0}, "highest_filled_and_lowest_empty_level_from_the_upper_vacuum_eV": {"r²SCAN+rVV10": [-4.8, -4.45], "HSE06+rVV10": [-5.04, -4.3]}}, "landing_from_below": {"height_A": -3.49, "nearest_neighbours_A": {"S": [2.63, 2.63, 2.66]}, "guest_hirshfeld_moment_muB": 0.05, "guest_bader_charge_e": 0.51, "largest_move_of_a_sheet_atom_A": 0.06, "cell_moment_muB": {"r²SCAN+rVV10": 1.0, "HSE06+rVV10": 1.0, "rev-vdW-DF2": 1.0, "RPBE": 1.0}, "highest_filled_and_lowest_empty_level_from_the_upper_vacuum_eV": {"r²SCAN+rVV10": [-4.99, -4.67], "HSE06+rVV10": [-5.19, -4.52]}}, "top_of_the_path": {"height_A": -0.17, "nearest_neighbours_A": {"S": [2.38, 2.55], "W": [2.42, 2.58, 2.58, 3.2]}, "guest_hirshfeld_moment_muB": 0.05, "guest_bader_charge_e": -0.13, "sheet_bonds_opened": ["S–W from 2.37 to 4.59 Å"], "sheet_bonds_made": ["S–W from 3.99 to 2.52 Å"], "largest_move_of_a_sheet_atom_A": 1.57, "cell_moment_muB": {"r²SCAN+rVV10": 1.0, "HSE06+rVV10": 1.0, "rev-vdW-DF2": 1.0, "RPBE": 1.0}, "highest_filled_and_lowest_empty_level_from_the_upper_vacuum_eV": {"r²SCAN+rVV10": [-5.4, -4.98], "HSE06+rVV10": [-5.64, -4.83]}, "energy_of_bending_the_sheet_alone_eV": 6.05}, "path": {"about": "From above to below, in r²SCAN+rVV10, without the finer mesh. Energies count from the landing from above, and the images' include the smearing's entropy.", "steps": [{"minimum_eV": 0.0, "height_A": 2.1, "nearest_neighbours_A": {"W": [2.78, 2.81, 2.82]}}, {"hop": "climbed", "top_eV": 5.97, "images_height_A": [2.1, 1.82, 1.54, 0.87, -0.17, -1.09, -2.1, -2.93, -3.44], "images_eV": [0.0, 1.61, 3.84, 4.97, 5.97, 5.66, 4.88, 2.87, 1.52], "images_cell_moment_muB": [1.0, 1.0, 1.0, 1.0, 1.0, 1.0, 1.0, 1.0, 1.0]}, {"minimum_eV": 1.52, "height_A": -3.44, "nearest_neighbours_A": {"S": [2.58, 2.58, 2.69]}}, {"hop": "not climbed, as it looked far lower than the highest"}, {"minimum_eV": 1.45, "height_A": -3.49, "nearest_neighbours_A": {"S": [2.63, 2.63, 2.66]}}], "crosses_this_far_from_the_axis_A": 1.0, "higher_paths_tops_eV": [6.08]}, "structures": {"about": "Cartesian positions in Å, from r²SCAN+rVV10, of the guest and of 24 of the sheet's atoms about its way.", "cell": [[14.265, 8.236, 0.0], [-14.265, 8.236, 0.0], [0.0, 0.0, 17.0]], "empty": ["W 2.26 -0.50 -0.12", "S 3.82 -1.36 1.51", "S 3.96 -1.36 -1.60", "S -3.84 1.38 1.53", "S -3.96 1.39 -1.59", "W -0.72 -0.42 -0.20", "S 0.77 -1.39 -1.75", "W -2.30 2.25 -0.09", "S -0.82 1.36 -1.75", "S -2.33 4.03 1.52", "S -2.40 4.11 -1.60", "W 0.70 2.21 -0.12", "S 2.15 1.24 1.50", "S 2.37 1.37 -1.62", "W -0.79 5.00 -0.03", "S 0.73 3.99 1.51", "S 0.80 4.10 -1.60", "W -2.32 -3.15 -0.02", "S -0.73 -4.01 1.53", "S -0.77 -4.12 -1.59", "W 0.80 -3.12 -0.10", "W -3.89 -0.43 -0.02", "S -2.17 -1.25 1.49", "S -2.35 -1.36 -1.65"], "landing_from_above": ["Ag -0.73 1.24 2.01", "W 2.28 -0.46 -0.13", "S 3.83 -1.35 1.50", "S 3.96 -1.36 -1.60", "S -3.89 1.36 1.56", "S -3.97 1.38 -1.57", "W -0.76 -0.51 -0.16", "S 0.79 -1.37 -1.74", "W -2.36 2.25 -0.05", "S -0.80 1.35 -1.65", "S -2.34 4.05 1.55", "S -2.39 4.11 -1.58", "W 0.81 2.24 -0.12", "S 2.26 1.28 1.53", "S 2.41 1.37 -1.64", "W -0.79 5.00 -0.01", "S 0.77 4.02 1.52", "S 0.81 4.12 -1.60", "W -2.34 -3.17 -0.02", "S -0.74 -4.02 1.53", "S -0.78 -4.12 -1.59", "W 0.77 -3.11 -0.09", "W -3.91 -0.45 0.00", "S -2.23 -1.32 1.53", "S -2.37 -1.37 -1.64"], "landing_from_below": ["Ag 0.84 0.49 -3.60", "W 2.29 -0.45 -0.14", "S 3.82 -1.35 1.50", "S 3.96 -1.36 -1.61", "S -3.85 1.37 1.54", "S -3.97 1.39 -1.59", "W -0.76 -0.44 -0.16", "S 0.77 -1.36 -1.73", "W -2.32 2.23 -0.10", "S -0.80 1.35 -1.73", "S -2.33 4.02 1.52", "S -2.40 4.11 -1.59", "W 0.75 2.21 -0.14", "S 2.20 1.27 1.51", "S 2.40 1.38 -1.64", "W -0.80 4.99 -0.03", "S 0.74 3.98 1.50", "S 0.80 4.11 -1.61", "W -2.33 -3.16 -0.02", "S -0.73 -4.02 1.54", "S -0.78 -4.13 -1.59", "W 0.77 -3.13 -0.10", "W -3.90 -0.44 -0.02", "S -2.20 -1.27 1.52", "S -2.36 -1.36 -1.64"], "top_of_the_path": ["Ag -0.90 0.53 -0.18", "W 2.24 -0.52 -0.07", "S 3.79 -1.40 1.51", "S 3.90 -1.37 -1.59", "S -3.75 1.51 1.45", "S -3.97 1.34 -1.62", "W -0.37 -1.67 0.68", "S 0.73 -1.60 -1.49", "W -2.41 2.62 -0.32", "S -0.86 1.97 -2.07", "S -2.33 4.19 1.44", "S -2.49 4.44 -1.74", "W 0.74 2.52 -0.32", "S 2.10 1.38 1.41", "S 2.34 1.35 -1.67", "W -0.80 5.15 -0.13", "S 0.71 4.13 1.42", "S 0.86 4.36 -1.74", "W -2.47 -3.33 0.15", "S -0.65 -3.98 1.64", "S -0.87 -4.22 -1.56", "W 1.00 -3.53 -0.17", "W -3.93 -0.44 0.11", "S -2.49 -1.50 1.82", "S -2.18 -1.42 -1.21"]}, "run_times": ["relaxation with r²SCAN+rVV10 in our DFT code (3 atoms): 5 s on 8 vCPUs (AMD EPYC).", "starting structures, relaxed by the learned potential PET-MAD-S 1.6 (79 atoms): 59 s on 4 vCPUs (AMD EPYC).", "r²SCAN+rVV10 relaxations in our DFT code, with searches for lower electronic states, 24 runs (79 to 80 atoms): 67 to 271 s each on 16 vCPUs (AMD EPYC, Intel Xeon).", "a search for resting places and paths, by the learned potential PET-MAD-S 1.6 (80 atoms): 1,205 s on 8 vCPUs (AMD EPYC).", "r²SCAN+rVV10 climbing elastic band in our DFT code, with a search for lower electronic states at its top, 2 runs (80 atoms): 1,175 to 1,713 s each on 16 vCPUs (AMD EPYC, Intel Xeon).", "single points in our DFT code, with searches for lower electronic states, by r²SCAN+rVV10, rev-vdW-DF2, RPBE, 5 runs (1 to 80 atoms): 34 to 921 s each on 16 vCPUs (AMD EPYC, Intel Xeon).", "HSE06+rVV10 single point in our DFT code, started from r²SCAN+rVV10's, with searches for lower electronic states, 5 runs (1 to 80 atoms): 17 to 38 s each on one H200.", "single points in our DFT code, with searches for lower electronic states, by r²SCAN+rVV10 (79 atoms): 1,314 s on 16 vCPUs (Intel Xeon).", "r²SCAN+rVV10 relaxation of the solid metal in our DFT code (1 atoms): 7 s on 8 vCPUs (AMD EPYC)."]}